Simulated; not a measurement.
{"formula": "VP2", "space_group": "I4/mcm", "property": "relaxed structure and formation energy", "method": {"name": "r²SCAN", "program": "our DFT code", "known_error": "On magnetic metals in our tests, it missed measured formation enthalpies by 0.08 eV per atom and volumes by 2% on average. Its competing phases and elements may have used any of our builds. Put on one zero, their energies agreed within 0.13 meV per atom in nine of ten, but about one magnetic run in fifty ended in another state."}, "notes": ["A learned potential took the relaxation's first steps, and DFT finished it. No distortion of lower symmetry was looked for, except any that an order of spins or orbitals brings, so the crystal may be unstable against one.", "The hull is built from a list of measured and predicted phases of these elements, in the same method. Most of those were relaxed by a learned potential and then loosely by DFT, which in a few left the potential's cell as it was.", "In our tests the cohesive energies of 22 transition metals missed by 0.4 eV per atom on average, and a compound carries its elements' errors in proportion.", "The states at the Fermi level are averaged over about 0.1 eV.", "The formation energy is relative to bcc V and black P (measured enthalpies usually start from red P or else from white P, which lies higher)."], "caution": "Some of these results are doubtful; see the notes after them.", "structure": {"cell": {"a": 5.441, "c": 5.61}, "sites": [["V", "4a", 0, 0, 0.25], ["P", "8h", 0.1416, 0.6416, 0]], "relaxed_in": "r²SCAN", "before_relaxation": {"source": "a guess, made by putting other elements into another crystal's structure, and relaxing or resizing it with learned potentials", "space_group": "I4/mcm", "cell": {"a": 5.511, "c": 5.344}, "sites": [["V", "4a", 0, 0, 0.25], ["P", "8h", 0.1401, 0.6401, 0]]}}, "values": {"formation_energy_eV_per_atom": -0.526, "energy_above_hull_meV_per_atom": 134, "cohesive_energy_eV_per_atom": 4.34, "band_gap_eV": 0.0, "states_at_fermi_level_per_eV_per_atom": 0.17, "unenhanced_sommerfeld_coefficient_mJ_per_K2_per_mol_of_atoms": 0.41, "density_g_per_cm3": 4.51, "volume_Å3_per_atom": 13.84, "magnetic_order": "antiferromagnetic", "kind_of_order_is_decided_in_this_method": true, "net_moment_μB_per_formula_unit": 0.0, "dimensions_of_bonding": 3, "is_polar": false, "nearest_neighbours_Å": {"P–P": 2.18, "V–P": 2.52}, "neighbours": {"V": "8 P at 2.52 Å and 2 V at 2.81 Å [VP₈ square antiprism]", "P": "1 P at 2.18 Å and 4 V at 2.52 Å"}, "lowest_mixture_of_other_formulas": [{"formula": "VP4", "space_group": "C2/c", "share_of_atoms": 0.556, "formation_energy_eV_per_atom": -0.446, "structure_is_from": "the Materials Project"}, {"formula": "VP", "space_group": "P6_3/mmc", "share_of_atoms": 0.444, "formation_energy_eV_per_atom": -0.918, "structure_is_from": "the Materials Project"}], "energy_above_that_mixture_meV_per_atom": 130}, "measured": ["Measured on VP2 (C2/m): density 4.557 g/cm³ (X-ray)."], "repeats": [{"of": "relaxation and ground state", "report": ["VASP relaxed VP₂ again in r²SCAN, from our DFT code's structure and magnetic order, with VASP's own PAW files and energies of the elements. Our DFT code's values are in brackets.", "It has space group I4/mcm, with a = 5.441 Å (5.441 Å), c = 5.617 Å (5.610 Å), and no atom shifted by more than 0.001 Å within the cell.", "Formation energy: −0.524 eV per atom (−0.526).", "Volume: 13.86 Å³ per atom (13.84).", "Gap: 0.00 eV (0.00).", "Largest site moment: 1.07 μB (1.07).", "The repeat ended in the magnetic order that it was started in.", "The repeat started only from the ground state's magnetic order, so it doesn't test which order is lowest."], "run_times": {"this_calculation": ["The learned potential PET-OMat, finite-difference Hessian to precondition DFT's relaxation (12 atoms): 7 s on 4 vCPUs (Intel Xeon)."]}}], "notes_on_the_results": {"notes": ["Through its 8 P, V shares faces with 2 V, edges with 4 V, and corners with 8 V.", "The crystal lies 134 meV per atom above another structure of this formula, one from the Materials Project in space group C2/m. That structure has a formation energy of −0.660 eV per atom and 13.6 Å³ per atom, and is listed with 6 atoms in its primitive cell. On its own mesh of k-points, that structure's gap is zero in r²SCAN. The Materials Project or the COD lists a sample in that space group.", "Only some starts reach its moments, and DFT often gives such a metal moments that the real one lacks, so this one's may not be real.", "It has no gap, as the valence and conduction bands overlap, by at least 0.50 eV."]}, "run_times": {"relaxation_and_ground_state": ["The learned potential PET-OMat, first guess at the structure, which DFT may not use (6 atoms): 10 s on 4 vCPUs (Intel Xeon).", "Our DFT code, r²SCAN single point, 18 runs: from 5 s (6 atoms, 5×5×5 k-mesh, spin-polarised) to 27 s (12 atoms, 256 k-points, spin-polarised, light settings) on 4 vCPUs (Intel Xeon), summing to 3.4 min.", "Our DFT code, r²SCAN single point, 5 runs (spin-polarised): from 7 s (12 atoms, 288 k-points, light settings) to 25 s (24 atoms, 192 k-points, light settings) on 16 vCPUs (Intel Xeon), summing to 67 s.", "Our DFT code, r²SCAN relaxation (6 atoms, 8×8×8 k-mesh, 8 steps): 12 s on 4 vCPUs (Intel Xeon).", "Our DFT code, r²SCAN relaxation, 7 runs: from 7 s (6 atoms, 11×11×11 k-mesh, 5 steps) to 21 s (6 atoms, 8×8×8 k-mesh, spin-polarised, 9 steps) on 16 vCPUs (Intel Xeon), summing to 80 s.", "Our DFT code, r²SCAN single point with band energies, 4 runs (12 atoms, 588 k-points, spin-polarised): from 9 s (bands at 25 k-points) to 34 s (bands at 412 k-points) on 16 vCPUs (Intel Xeon), summing to 77 s.", "Together these used 75 vCPU-minutes."]}}